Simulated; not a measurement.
{"formula": "Sr4SbAsO", "space_group": "I4mm", "property": "point defect", "of": {"defect": "Sb on As's site"}, "method": {"name": "HSE06 supercell at one k-point, with the atoms held where r²SCAN+rVV10 left them after a search in PBEsol, and corrected for its size", "program": "VASP 6.6.1, with our DFT code for the band gap and the permittivities, and pydefect 0.10.1 for the correction"}, "notes": ["Charges from +2 to −2 were calculated, in a supercell of 56 atoms whose images lie 9.7 Å apart. There, at one mean-value k-point, away from Γ, VASP relaxed 17 defect structures with PBEsol, and then, with r²SCAN+rVV10, the best at each charge that the defect held. A relaxation stops, often at its first step in the second functional, once it is predicted to gain under 4 meV more in the first or 8 meV in the second, and that gain is counted. One that runs out of steps may have up to 50 meV left. The size correction (after Kumagai and Oba) uses a static permittivity of 14 to 21 by axis.", "An electron that might trap itself beside it wasn't sought. Only the nearest neighbours are listed, so longer bonds may be left out.", "The remaining notes are on the crystal's structure and ground state.", "The gap in r²SCAN+rVV10 is typically 20 to 30% too narrow, by our tests.", "With spin–orbit coupling a gap in r²SCAN+rVV10 is usually too narrow, so it needn't be nearer the real one than the gap without."], "values": {"host_band_gap_eV": 1.74, "stable_charges": [0], "transition_levels": []}, "structure": {"cell": {"a": 4.871, "c": 17.063}, "sites": [["Sr", "2a", 0, 0, 0], ["Sr", "2a", 0, 0, 0.3498], ["Sr", "4b", 0, 0.5, 0.1608], ["Sb", "2a", 0, 0, 0.8039], ["As", "2a", 0, 0, 0.5317], ["O", "2a", 0, 0, 0.1465]], "relaxed_in": "r²SCAN+rVV10", "starting_structure": "a calculated one, made by putting other elements into a structure from the Materials Project or the Crystallography Open Database and relaxing it with the learned potential PET-OMat"}, "ground_state": {"method": "r²SCAN+rVV10", "program": "our DFT code", "energy_above_hull_meV_per_atom": 0, "magnetic_order": "none"}, "notes_on_the_results": {"notes": ["VASP then ran HSE06 on one of the defect's structures and on the perfect cell, with the atoms held. Those are the states that were stable in r²SCAN or might become so, and the hybrid hasn't tested any other charge. The valence-band top is the perfect cell's highest level, moved by r²SCAN's step from its k-point to the true top, and the gap of 1.7 eV is HSE06's by our DFT code. These values leave out spin–orbit coupling, which narrows the ground state's gap by 0.13 eV.", "The defect is neutral at every Fermi level, with no level found in the gap. No positive state was found to be stable in the gap. No negative state was found to be stable in the gap.", "Counting from the valence-band top, the study from r²SCAN+rVV10's energies, in the same gap, has no level in the gap.", "At a charge of 0, it has 9 Sr at 3.21 to 3.51 Å, where As had 9 Sr at 3.11 to 3.49 Å."], "on_the_method": {"known_error": "This sort of defect wasn't checked systematically, but donors' levels deeper than 0.1 eV were 0.3 eV from measured ones on average, and anion vacancies' 0.5 eV."}}, "run_times": {"this_property": ["Our DFT code, r²SCAN single point, 2 runs (7 atoms): 9 s (75 k-points) and 14 s (243 k-points) on 4 vCPUs (AMD EPYC).", "Our DFT code, r²SCAN single point with band energies, 6 runs (7 atoms, 75 k-points): from 7 s (bands at 6 k-points) to 19 s (bands at 50 k-points) on 4 vCPUs (AMD EPYC), summing to 62 s.", "Our DFT code, HSE06 single point (7 atoms, 72 k-points): 33 s on 16 vCPUs (AMD EPYC).", "Our DFT code, r²SCAN single point with band energies (7 atoms, 147 k-points, bands at 4 k-points): 13 s on 4 vCPUs (Intel Xeon).", "Our DFT code, r²SCAN DFPT Γ-point phonons, permittivity and Born charges with their ground state (7 atoms, 72 k-points, 576-point k-mesh for the density and further k-points of its own for the field's response): 1.9 min on 16 vCPUs (Intel Xeon).", "pydefect, finite-size charge corrections, 18 runs: 2 to 6 s each on 4 vCPUs, summing to 42 s.", "Its runs, timed or not, include those on the perfect crystal, and the semilocal search for the defect's structures."]}}